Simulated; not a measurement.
{"material": "amorphous Sb₅₀Se₂₅Te₂₅", "nominal_atomic_percent": {"Sb": 50.0, "Se": 25.0, "Te": 25.0}, "how_its_cells_were_made": "A learned potential (a NEP) cooled 6 melts of about 100 atoms (starting temperature 1200 K) at 0.7 to 2.1 K/ps, under 0.3 GPa, and another, PET-MAD, annealed them. VASP, in r²SCAN+rVV10 without spin, then relaxed each glass's atoms and volume at 0 K. The melts were cooled under a load, which was chosen to bring six trial glasses near their measured densities. So fast a quench leaves more disorder than a real glass has, and the composition may really crystallise or unmix.", "cell": "Number 4 of 6. One cell's values scatter about the glass's.", "atoms_in_the_cell": {"Sb": 50, "Se": 25, "Te": 25}, "structure": {"method": "A learned potential's quench, last relaxed in r²SCAN+rVV10 by our DFT code.", "cubic_cell_side_angstrom": 14.881, "positions_angstrom": {"Sb": [[7.25, 8.16, 9.78], [13.96, 3.97, 2.26], [0.73, 1.98, 12.09], [10.74, 9.22, 3.57], [13.66, 3.02, 5.63], [1.31, 1.45, 5.69], [1.44, 6.86, 3.34], [4.04, 0.12, 5.91], [0.8, 10.24, 5.56], [11.02, 6.71, 6.58], [11.42, 5.33, 1.63], [3.24, 4.95, 5.95], [5.36, 1.73, 3.93], [4.57, 1.65, 13.61], [12.84, 5.0, 13.96], [2.48, 12.8, 13.88], [14.03, 8.55, 3.79], [10.01, 0.62, 12.99], [6.41, 5.37, 12.99], [8.98, 9.26, 7.65], [4.82, 13.33, 8.62], [4.32, 14.09, 12.04], [14.87, 14.21, 7.81], [11.93, 3.13, 10.54], [7.04, 1.76, 8.15], [10.79, 14.59, 0.76], [9.62, 12.05, 14.75], [4.91, 9.16, 13.41], [0.58, 14.34, 3.73], [6.43, 12.45, 6.35], [12.26, 10.96, 0.51], [6.49, 12.82, 13.5], [3.02, 9.12, 2.3], [10.6, 0.61, 6.88], [4.02, 9.3, 8.13], [9.57, 2.72, 3.93], [13.2, 13.03, 12.31], [0.36, 10.7, 9.91], [13.03, 1.57, 7.99], [7.23, 5.65, 1.87], [3.53, 3.66, 9.77], [10.16, 13.04, 3.78], [8.36, 11.91, 8.54], [7.86, 4.52, 7.47], [0.95, 8.83, 13.68], [5.02, 14.32, 2.16], [11.17, 9.56, 9.55], [7.08, 7.61, 5.09], [10.14, 7.14, 12.54], [0.03, 7.25, 7.89]], "Se": [[9.95, 12.98, 12.29], [5.22, 10.21, 5.89], [3.51, 7.7, 0.17], [12.44, 1.01, 12.04], [4.42, 2.98, 7.3], [4.61, 6.82, 11.89], [2.31, 8.17, 6.26], [14.03, 13.13, 5.52], [0.82, 13.41, 11.76], [5.56, 7.0, 8.13], [0.59, 5.86, 1.11], [9.54, 9.54, 11.64], [5.34, 4.58, 0.49], [2.72, 10.4, 12.35], [12.37, 11.62, 3.07], [5.92, 7.87, 2.77], [11.14, 8.55, 1.1], [10.7, 4.06, 12.84], [10.42, 4.16, 6.97], [13.26, 6.34, 5.24], [14.33, 4.08, 11.08], [9.42, 6.85, 4.0], [13.96, 9.97, 7.56], [13.76, 2.73, 14.86], [2.73, 3.49, 12.78]], "Te": [[10.75, 12.59, 6.59], [9.5, 3.25, 1.14], [1.07, 4.44, 7.71], [2.52, 3.21, 3.79], [4.95, 11.47, 0.62], [12.27, 6.84, 9.39], [0.74, 10.46, 1.12], [12.13, 1.42, 3.76], [7.14, 0.24, 0.18], [2.79, 0.59, 0.76], [9.38, 0.74, 9.43], [2.43, 11.99, 8.0], [6.57, 4.73, 4.89], [8.41, 10.86, 3.29], [7.95, 0.37, 4.34], [13.5, 13.94, 0.24], [8.74, 5.78, 10.52], [1.56, 7.97, 10.15], [5.91, 11.08, 10.16], [13.48, 9.97, 12.37], [6.12, 2.62, 10.7], [2.15, 1.21, 9.74], [12.86, 12.81, 9.31], [7.91, 7.45, 14.39], [3.05, 12.92, 4.09]]}}, "density": {"method": "The volume that VASP's r²SCAN+rVV10 gave after the learned potential's quench.", "known_error": "It was about 4% under the measured density in 32 chalcogenide glasses and films.", "g_per_cm3": 5.67}, "thermal_conductivity": {"method": "Calculated by the harmonic theory of Allen and Feldman, in r²SCAN+rVV10 without spin, by our plane-wave PAW DFT code. That relaxed the cell's atoms again at its volume, to 0.003 eV/Å, and found its force constants by perturbation theory, at 300 eV and Γ. They were interpolated to 4×4×4 wavevectors. The long-ranged forces of the Born charges are left out in this cell, where the filled and empty levels at that k-point, which may be a defect's, lie within 0.5 eV, and the levels there are smeared by 0.05 eV. A mode's diffusivity sums its couplings to the others by the heat flux, and we gave that sum's delta function a Gaussian's standard deviation of 0.3 meV, which is four spacings of the lower half of the modes. The modes have Bose–Einstein statistics, and the structure is frozen at every temperature. Anharmonicity, the long free paths of sound waves, any electrons' heat and a film's interfaces are left out.", "known_error": "It usually reads low, and it failed its check on changes. For about 35 chalcogenide glasses and films at room temperature, it gave a median of about 0.75 of the measured value, and 0.6 to 1.15 for eight in ten. Most bulk selenides read about 0.7, as did Ge₂Sb₂Te₅, the best-measured film, while one laboratory's films and two Te-rich glasses mostly read high. It followed the changes among bulk Ge–Ga–Se glasses, but among like tellurides it did worse than assuming none. Other temperatures are unchecked, and many such glasses soften or crystallise below 600 K.", "at_300_k_w_per_m_k": 0.158, "along_x_y_and_z_at_300_k_w_per_m_k": [0.172, 0.15, 0.151], "by_temperature_w_per_m_k": {"100 K": 0.146, "150 K": 0.153, "200 K": 0.155, "250 K": 0.157, "300 K": 0.158, "400 K": 0.158, "500 K": 0.159, "600 K": 0.159}}, "notes_on_the_results": {"remarks": ["4 of the 6 melts showed Bragg peaks at first, and ended amorphous only when cooled again, faster."]}, "run_times": ["r²SCAN+rVV10 relaxation, perturbation theory and Allen–Feldman sums in our DFT code (100 atoms): 2,708 s on 16 vCPUs (AMD EPYC)."]}